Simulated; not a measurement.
{"formula": "LaAlO3", "space_group": "P-1", "property": "relaxed structure and formation energy", "method": {"name": "r²SCAN", "program": "dft", "known_error": "On oxides and halides in our tests, it missed measured formation enthalpies by 0.07 eV per atom and volumes by 1% on average. Its competing phases and elements may have used any of our builds. Put on one zero, their energies agreed within 0.13 meV per atom in nine of ten, but about one magnetic run in fifty ended in another state."}, "notes": ["The hull is built from a list of measured and predicted phases of these elements, in the same method. Most of those were relaxed by a learned potential and then loosely by DFT, which in a few left the potential's cell as it was.", "A label such as La1 counts that element's sites, in the structure's order.", "The formation energy is relative to double hcp La, fcc Al and O₂ molecules.", "The gap in r²SCAN is typically 20 to 30% too narrow, by our tests."], "values": {"formation_energy_eV_per_atom": -3.518, "energy_above_hull_meV_per_atom": 99, "cohesive_energy_eV_per_atom": 6.73, "band_gap_eV": 4.92, "gap_is_direct": false, "least_direct_gap_eV": 4.98, "density_g_per_cm3": 4.67, "volume_Å3_per_atom": 15.22, "magnetic_order": "none", "dimensions_of_bonding": 3, "is_polar": false, "nearest_neighbours_Å": {"Al–O": 1.73, "La–O": 2.34}, "neighbours": {"La1": "7 O at 2.39 to 2.61 Å", "La2": "7 O (6 at 2.40 to 2.64 and 1 at 3.02 Å)", "La3": "6 O at 2.34 to 2.61 Å", "Al1, Al2 and Al3": "4 O at 1.73 to 1.78 Å [AlO₄ tetrahedron, angles 100 to 124°]", "O1, O2, O6 and O7": "1 Al at 1.76 to 1.78 Å and 3 La at 2.39 to 2.64 Å", "O3 and O4": "1 Al at 1.73 to 1.74 Å and 2 La at 2.34 to 2.42 Å", "O5": "2 Al at 1.76 and 1.77 Å (170° apart) and 2 La at 2.61 and 3.02 Å", "O8 and O9": "2 Al at 1.75 to 1.78 Å (135 to 141° apart) and 1 La at 2.43 to 2.45 Å"}, "shortest_distances_of_other_pairs_Å": {"La–Al": 3.18, "Al–Al": 3.25, "La–La": 3.84}, "lowest_mixture_of_other_formulas": [{"formula": "La4Al2O9", "space_group": "P2_1/c", "share_of_atoms": 0.75, "formation_energy_eV_per_atom": -3.627, "structure_is_from": "the Materials Project"}, {"formula": "Al2O3", "space_group": "R-3c", "share_of_atoms": 0.25, "formation_energy_eV_per_atom": -3.308, "structure_is_from": "the Materials Project"}], "energy_above_that_mixture_meV_per_atom": 29}, "measured": ["Measured on LaAlO3 (perovskite, R-3c): band gap 5.6 eV.", "Measured on LaAlO3 (R-3c): band gap 5.6 eV (single crystal, optical measurement).", "Measured on LaAlO3 (perovskite): band gap 5.6 eV (d-state bandgap).", "Measured on LaAlO3 (rhombohedral perovskite, R-3c): density 6.51 g/cm³.", "Measured on LaAlO3 (pseudocubic perovskite, R-3c): density 6.51 g/cm³ (single crystal, 298 K).", "Measured on La2Al2O6 (R-3c): formation enthalpy -3588 kJ/mol (298 K).", "Measured on LaAlO3 (perovskite, R-3c): formation enthalpy -1801.6 kJ/mol (298 K).", "Measured on LaAlO3 (perovskite, R-3c): formation enthalpy -1801.6 kJ/mol, or -3.7345 eV/atom (298 K).", "Measured on LaAlO3 (Pm-3m): volume 11.11 Å³/atom (diffraction).", "Measured on LaAlO3 (Pm-3m): volume 11.08 Å³/atom (diffraction)."], "structure": {"cell": {"a": 7.293, "b": 7.854, "c": 8.28, "alpha": 76.13, "beta": 82.82, "gamma": 88.98}, "sites": [["La", "2i", 0.0304, 0.2545, 0.4849], ["La", "2i", 0.2498, 0.4092, 0.824], ["La", "2i", 0.2846, 0.9169, 0.7942], ["Al", "2i", 0.2242, 0.0962, 0.1879], ["Al", "2i", 0.2415, 0.5438, 0.1844], ["Al", "2i", 0.4428, 0.758, 0.4053], ["O", "2i", 0.0098, 0.03, 0.3127], ["O", "2i", 0.031, 0.5684, 0.309], ["O", "2i", 0.2319, 0.1047, 0.9759], ["O", "2i", 0.2325, 0.6382, 0.9726], ["O", "2i", 0.2462, 0.3162, 0.2002], ["O", "2i", 0.2897, 0.7077, 0.5924], ["O", "2i", 0.314, 0.2312, 0.6043], ["O", "2i", 0.3967, 0.9736, 0.2913], ["O", "2i", 0.424, 0.6164, 0.2696]], "relaxed_in": "r²SCAN", "before_relaxation": {"source": "a calculated one from the Materials Project", "space_group": "P-1", "cell": {"a": 7.353, "b": 7.926, "c": 8.319, "alpha": 76.18, "beta": 83.66, "gamma": 89.67}, "sites": [["La", "2i", 0.0277, 0.2549, 0.4847], ["La", "2i", 0.2628, 0.4179, 0.8178], ["La", "2i", 0.2694, 0.9233, 0.8023], ["Al", "2i", 0.2319, 0.1048, 0.1879], ["Al", "2i", 0.2344, 0.549, 0.1864], ["Al", "2i", 0.4467, 0.769, 0.4061], ["O", "2i", 0.0209, 0.0281, 0.3138], ["O", "2i", 0.0215, 0.5674, 0.3083], ["O", "2i", 0.2279, 0.1186, 0.9746], ["O", "2i", 0.2322, 0.6418, 0.9722], ["O", "2i", 0.2468, 0.3225, 0.2053], ["O", "2i", 0.2932, 0.7208, 0.5924], ["O", "2i", 0.3094, 0.229, 0.6033], ["O", "2i", 0.4118, 0.9836, 0.2822], ["O", "2i", 0.4174, 0.6236, 0.2745]]}}, "notes_on_the_results": {"notes": ["DFT reaches this structure both by itself and after a learned potential has taken the relaxation's first steps. No distortion of lower symmetry was looked for, except any that an order of spins or orbitals brings, so the crystal may be unstable against one.", "Through its 7 O, La1 shares edges with 6 La and 2 Al, and corners with 1 La and 4 Al. Through its 7 O, La2 shares edges with 4 La and 3 Al, and corners with 1 La and 3 Al. Through its 6 O, La3 shares edges with 4 La and 1 Al, and corners with 5 Al. Through its 4 O, each Al shares edges with 2 La, and corners with 4 La and 2 Al (Al–O–Al 135 to 170°).", "The crystal lies 99 meV per atom above another structure of this formula, a measured one (COD 1521190) in space group R-3c. That structure has a formation energy of −3.617 eV per atom and 10.9 Å³ per atom, and is listed with 10 atoms in its primitive cell. On its own mesh of k-points, that structure's gap is 4.4 eV in r²SCAN.", "No moments survive from a start with parallel spins.", "The band gap is indirect, from the zone-boundary point k = (0, 0.5, 0) to Γ. The least direct gap lies at Γ. Here k is in the reciprocal axes of the conventional cell."]}, "run_times": {"relaxation_and_ground_state": ["The learned potential PET-MAD, first guess at the structure, which DFT may not use (30 atoms): 16 s on 4 vCPUs (AMD EPYC).", "r²SCAN single point, 3 runs (30 atoms): from 12 s (3×3×3 k-mesh, spin-polarised) to 18 s (96 k-points) on 16 vCPUs, summing to 47 s.", "r²SCAN relaxation, 2 runs (30 atoms): 11 s (18 k-points, 5 steps) and 17 s (24 k-points, 6 steps) on 16 vCPUs (AMD EPYC).", "r²SCAN single point with band energies, 3 runs (30 atoms, 24 k-points): from 14 s (bands at 15 k-points) to 22 s (bands at 113 k-points) on 16 vCPUs (AMD EPYC), summing to 55 s.", "Together these used 36 vCPU-minutes."]}}